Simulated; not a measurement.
{"formula": "Li2UTe3", "space_group": "C2/m", "property": "plasma frequency and Fermi velocity", "method": {"name": "r²SCAN+rVV10", "program": "The DFT code and BoltzTraP2 26.3.1", "known_error": "In our tests on 28 metals, its plasma frequencies missed the measured ones by 13% in the median and were mostly too high, most of all in the magnets Fe and FeSn, at 1.7 and 2.6 times the measured."}, "notes": ["BoltzTraP2 interpolated the bands from 464 irreducible k-points. The sums over the Fermi surface are at 300 K, without spin–orbit coupling. The plasma frequency is Drude's, unscreened. All electrons are taken to have one mean free path λ, which isn't calculated. Correlations that make electrons heavier are left out.", "In reality an actinide's 5f bands are much changed by spin–orbit coupling and by correlation, which are left out, so these figures are only a rough guide wherever those bands reach the Fermi level.", "These are the figures of the magnetic order that is given, and can change much with that order.", "The remaining notes are on the crystal's structure and ground state.", "A partly filled 5f shell has several states in r²SCAN, and a calculation can end in one that is up to 0.1 eV per atom above the lowest, with another gap and another ranking of the magnetic orders. In our tests, r²SCAN's volumes for metals with moments on uranium ran from 4% too small to 7% too large.", "DFT can miss strong correlation in the 5f bands of uranium, so the real states at the Fermi level may be quite different.", "r²SCAN+rVV10 can give a metal moments that are too large, or that the real one lacks, and can choose the wrong order."], "caution": "Some of these results are doubtful; see the notes after them.", "structure": {"cell": {"a": 7.469, "b": 12.986, "c": 7.39, "beta": 109.67}, "sites": [["Li", "2a", 0, 0, 0], ["Li", "2d", 0, 0.5, 0.5], ["Li", "4g", 0, 0.3284, 0], ["U", "4h", 0, 0.1663, 0.5], ["Te", "4i", 0.2478, 0, 0.7573], ["Te", "8j", 0.2489, 0.1677, 0.2484]], "relaxed_in": "r²SCAN+rVV10", "starting_structure": "a calculated one, made by putting other elements into a structure from the Materials Project or the Crystallography Open Database and relaxing it with the learned potential PET-OMat"}, "values": {"plasma_frequency_eV": 0.42, "rms_fermi_velocity_1e5_m_per_s": 1.2, "resistivity_times_mean_free_path_1e-16_ohm_m2": 360, "lowest_plasma_frequency_eV": 0.24, "highest_plasma_frequency_eV": 0.58, "resistivity_times_mean_free_path_along_best_axis_1e-16_ohm_m2": 209, "resistivity_times_mean_free_path_along_worst_axis_1e-16_ohm_m2": 845, "spin_polarisation_of_current_percent": 100}, "ground_state": {"method": "r²SCAN+rVV10", "program": "dft", "energy_above_hull_meV_per_atom": 36, "magnetic_order": "ferromagnetic", "kind_of_order_is_decided_in_this_method": false}, "notes_on_the_results": {"notes": ["Those differ slightly, which adds to the error of any difference between the runs, and can by itself fail a check.", "The plasma frequency is 0.58 eV along b, 0.37 at 7° from the normal to the bc plane and 0.24 at 7° from c, with a root mean square of 0.42.", "The resistivity times λ is 209 × 10⁻¹⁶ Ω m² along b, 421 at 4° from the normal to the bc plane and 845 at 4° from c, with a harmonic mean of 360.", "The mean plasma frequency is 0.42 eV for the majority spin and 0.00 eV for the minority spin, which add in squares. In these sums the two spins have 0.13 and 0.00 states per eV and atom. With one relaxation time, the current's spin polarisation is 100%, in favour of the majority spin.", "In this method it has few carriers, whose number rests on a slight overlap of the bands, so these figures are only rough.", "The remaining notes are on the crystal's structure and ground state.", "The ground state's moments on uranium are the spins alone, without the orbital moments that spin–orbit coupling brings. The real moments on uranium, and their order, may be quite different, and in many such metals they vanish.", "The magnetic order is undecided, since the states that were compared may fill their orbitals differently.", "The ground state's bands, in r²SCAN+rVV10, touch or overlap only slightly, and that functional can close a real gap.", "Spin–orbit coupling takes the ground state's density of states at the Fermi level from 0.17 to 0.00 per eV per atom."]}, "run_times": {"this_property": ["r²SCAN+rVV10 single point with band energies (12 atoms, 288 k-points, bands at 77 k-points, spin-polarised): 73 s on 16 vCPUs (AMD EPYC).", "r²SCAN+rVV10 single point with band energies, 5 runs (12 atoms, 288 k-points, spin-polarised): from 4.5 min (bands at 77 k-points) to 15 min (bands at 464 k-points) on 16 vCPUs (Intel Xeon), summing to 47 min.", "BoltzTraP2, band interpolation and Boltzmann transport, 3 runs (12 atoms, 4 bands): from 3 s (77 irreducible k-points) to 3 s (464 irreducible k-points) on 4 vCPUs (AMD EPYC), summing to 9 s.", "Together these used 13 vCPU-hours."]}}